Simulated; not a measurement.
{"formula": "Pd3Cu2B", "space_group": "Cmmm", "property": "orbital make-up of the electronic states", "method": {"name": "r²SCAN, with Löwdin's projections of the states", "program": "our DFT code", "known_error": "In our tests on 61 crystals, our DFT code and VASP agreed within 0.05 eV on a centre and 1 point on a share nine times in ten, but another choice of orbitals often changes a share by 10 to 60% of itself, and typically moves a centre by 0.1 eV, or by 0.3 for an early metal's d and 0.7 for a metal's p."}, "notes": ["Our DFT code projects the states on free atoms' orbitals, made orthogonal by Löwdin's method, and our own script averages over energy, so counts and shares are approximate.", "A shell's centre is the mean energy of the middle 80% of its filled states, over all its element's atoms, and its marks are the means around their 10% and 90% points. Its count includes its share of the bonds, so a formally empty shell has one too.", "Energies are from the Fermi level, and states are counted down to −12 eV, or −17 for B 2p. A shell may have gaps between its marks, so its centre is a mean and needn't be a level. Weight in a distant band can pull a mark far out, and the centre too.", "Densities of states are of both spins, and are converged to about 5%, except beside narrow peaks and in dips. Those at the Fermi level are averaged over about 0.1 eV, so beside a steep edge they take in its tail.", "The rest of the states lies in shells that aren't named, such as most elements' outer s, or in no orbital, as between the atoms. Most metals' empty p shells aren't projected on, so their neighbours' counts and shares take in part of that weight."], "structure": {"cell": {"a": 4.215, "b": 13.045, "c": 2.778}, "sites": [["Pd", "2a", 0, 0, 0], ["Pd", "4j", 0, 0.3773, 0.5], ["Cu", "4i", 0, 0.2, 0], ["B", "2b", 0.5, 0, 0]], "relaxed_in": "r²SCAN", "starting_structure": "a calculated one from the Alexandria database"}, "values": {"filled_shells": {"Pd 4d": {"electrons_per_atom": 9.3, "centre_eV": -3.46, "lower_mark_eV": -5.8, "upper_mark_eV": -1.4}, "Cu 3d": {"electrons_per_atom": 9.8, "centre_eV": -2.32, "lower_mark_eV": -3.9, "upper_mark_eV": -1.3}, "B 2p": {"electrons_per_atom": 2.3, "centre_eV": -5.09, "lower_mark_eV": -6.9, "upper_mark_eV": -1.2}}, "states_at_the_fermi_level_per_eV_per_atom": 0.32, "mean_states_per_eV_per_atom_in_ranges_from_the_fermi_level": {"−1.5 to 0 eV": 0.94, "−0.3 to 0 eV": 0.33, "0 to 0.3 eV": 0.32, "0 to 1.5 eV": 0.32}, "shares_at_the_fermi_level_percent": {"Pd 4d": 33, "B 2p": 18, "Cu 3d": 13, "the rest": 37}, "states_at_the_fermi_level_per_eV_per_atom_of_its_element": {"Pd 4d": 0.21, "Cu 3d": 0.13, "B 2p": 0.34}}, "ground_state": {"method": "r²SCAN", "program": "our DFT code", "energy_above_hull_meV_per_atom": 100, "magnetic_order": "none"}, "notes_on_the_results": {"notes": ["Within 1.5 eV of the Fermi level the density of states, per eV and atom and averaged over about 0.1 eV, is highest (3.09) at −1.40 eV. Within 1.5 eV of the Fermi level it is lowest (0.25) at the upper end of that range."]}, "run_times": {"this_property": ["Our DFT code, r²SCAN single point with density of states (6 atoms, 1,053 k-points, 6,144-point k-mesh for the density of states): 50 s on 16 vCPUs (Intel Xeon)."]}}